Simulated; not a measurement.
{"formula": "CaAgSb", "space_group": "P-62m", "property": "optical response and colour of a metal", "method": {"name": "r²SCAN", "program": "dft", "known_error": "In our tests on 21 metals, its reflectance near 633 nm missed the measured one by 4 percentage points in the median, but by 19 to 28 in copper, TiN and AuAl₂, and in an earlier test by 38 in VN."}, "notes": ["The spectrum is that of independent particles, without local fields or spin–orbit coupling. The free electrons' damping isn't calculated, but taken as 0.1 eV. The transitions between bands are smeared by 0.1 eV, and their lifetimes, which would smooth peaks and dips, are left out.", "A reflectance is a flat surface's at normal incidence, and the colour is that of its mirror reflection in daylight. They and ε are means over polarisations. The film is free-standing and has that mean ε, and the sunlight is AM1.5G. The sphere is far smaller than the wavelength, and a value for a range is a mean over photon energy. The dip is the lowest clear local minimum from 390 to 750 nm, and its place is only rough.", "r²SCAN puts the filled d bands of Ag too high, so any transitions from them begin too low, in a true metal by some tenths of an eV.", "The remaining notes are on the crystal's structure and ground state.", "The ground state's two gaps alone don't show whether spin–orbit coupling has inverted the bands."], "caution": "Some of these results are doubtful; see the notes after them.", "values": {"unscreened_plasma_energy_of_free_electrons_eV": null, "polarisation_of_plasmon_and_onset": "none, as they are those of the mean ε", "lowest_plasmon_eV": null, "interband_onset_eV": null, "reflectance_percent": {"450 nm": 51, "550 nm": 50, "633 nm": 44, "650 nm": 43}, "permittivity_at_633_nm": {"ε1": 21, "ε2": 11}, "dip_in_reflectance": {"wavelength_nm": 420, "reflectance_percent": 48}, "interband_ε2": {"0.5 eV": 0.69, "0.75 eV": 1.2, "1 eV": 1.9, "1.25 eV": 2.3, "1.5 eV": 6.6, "2 eV": 11, "3 eV": 18, "5 eV": 5.2}, "colour_CIELAB": {"L*": 75, "a*": -5, "b*": -2, "C*": 6}, "sunlight_absorbed_by_an_opaque_piece_percent": 56, "daylight_through_a_10_nm_film_percent": 21, "width_of_hyperbolic_range_eV": 0.0, "absorption_of_a_small_sphere_in_water_um2_per_um3": {"400 to 700 nm": 8.2, "700 to 1350 nm": 1.2}, "mean_interband_ε2_from_800_to_2500_nm": 2.3}, "structure": {"cell": {"a": 7.529, "c": 4.547}, "sites": [["Ca", "3f", 0.42, 0, 0], ["Ag", "3g", 0.7532, 0, 0.5], ["Sb", "1a", 0, 0, 0], ["Sb", "2d", "1/3", "2/3", 0.5]], "relaxed_in": "r²SCAN", "starting_structure": "a calculated one from the Open Quantum Materials Database"}, "ground_state": {"method": "r²SCAN", "program": "dft", "energy_above_hull_meV_per_atom": 0, "magnetic_order": "none"}, "notes_on_the_results": {"notes": ["In this method it is a semimetal, whose few free carriers depend on how the Fermi level is smeared. Their plasma energy comes out about 0.2 eV (0.1 across c and 0.2 along c), which is too rough to count as a value, and the plasmon gets none either.", "Up to 8 eV, the mean ε₂ of the transitions between bands has a local peak of 24 at 2.5 eV. It is already over 1 at 0.3 eV, the lowest energy that is looked at, so no onset is given. But it falls under 1 higher up. Counting only energies below 5 eV, it stays there longest from 0.39 eV, and that stretch ends at 0.68 eV.", "At 633 nm, by axis, ε is 25 + 13i across c and 13 + 5.7i along c. Depending on the polarisation, it reflects 48% across c and 35% along c, a contrast of 13 points.", "The absorption of a small sphere of it in water has no strong, clear peak between 0.5 and 5 eV, but rises to 101 μm² per μm³ by 5 eV. The sphere's plasmon needs ε₁ near −3.5 and a small ε₂.", "From 3.32 eV to 3.65 eV, ε₁ is negative for one polarisation and positive for another. But to count as hyperbolic it has to be larger in size than ε₂ in both, and no such range is 0.05 eV wide. Within that stretch it comes nearest at 3.58 eV, where ε is −1.8 + 15i across c and 1.9 + 16i along c.", "The remaining notes are on the crystal's structure and ground state.", "The ground state's bands, in r²SCAN, touch or overlap only slightly, and that functional can close a real gap."]}, "run_times": {"this_property": ["r²SCAN single point with independent-particle optics (9 atoms, 200 k-points, 144 bands, k·p interpolation between the k-points): 2.5 min on 4 vCPUs (Intel Xeon)."]}}